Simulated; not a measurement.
{"formula": "Cr3CoNi12", "space_group": "P4/mmm", "property": "magnetic ground state among collinear orders", "method": {"name": "r²SCAN", "program": "dft", "known_error": "On metals of V to Ni other than oxides and halides in our tests, it told rightly whether a magnet has a net moment or is an antiferromagnet in 82 of 96, made strong magnets' net moments 14% too large on average, and gave moments to 13 of 22 that have no magnetic order. Its competing phases and elements may have used any of our builds. Put on one zero, their energies agreed within 0.13 meV per atom in nine of ten, but about one magnetic run in fifty ended in another state."}, "notes": ["The moments are spins alone, and a site's is that within a sphere whose radius is about 0.4 of its atom's shortest bond.", "A label such as Cr1 counts that element's sites, in the structure's order.", "Moments that are too large can reverse the polarisation's sign, as they do in iron.", "r²SCAN puts the magnetic metals Cr, Fe and Co too low in energy beside many of their compounds, so one that has been made can seem unstable, most of all where that element is among its competing phases.", "In our tests r²SCAN made most magnetic metals' net moments too large, a few by over half. A weak moment can be several times too large, and even a large one may not be real."], "caution": "Some of these results are doubtful; see the notes after them.", "values": {"magnetic_order": "ferromagnetic", "kind_of_order_is_decided_in_this_method": false, "net_moment_μB_per_formula_unit": 13.75, "magnetisation_T": 0.92, "site_moments_μB": {"Cr1": 2.59, "Cr2": 2.54, "Co": 2.16, "Ni1": -0.04, "Ni2": 0.79, "Ni3": 0.31, "Ni5": 0.65}, "spin_polarisation_at_fermi_level_percent": -2, "list_of_orders": [{"order": "parallel spins", "energy_meV_per_magnetic_atom": 0}, {"order": "Co opposed to Cr (spins opposed in none of the Cr1–Cr2 pairs at 3.52 Å, none of the Cr1–Cr1 pairs at 3.52 Å and all of the Co–Cr2 pairs at 3.53 Å)", "energy_meV_per_magnetic_atom": 2.9}, {"order": "spins opposed in half of the Cr1–Cr2 pairs at 3.52 Å, none of the Cr1–Cr1 pairs at 3.52 Å and half of the Co–Cr2 pairs at 3.53 Å", "energy_meV_per_magnetic_atom": 22}, {"order": "spins opposed in all of the Cr1–Cr2 pairs at 3.52 Å, all of the Cr1–Cr1 pairs at 3.52 Å and none of the Co–Cr2 pairs at 3.53 Å", "energy_meV_per_magnetic_atom": 27}]}, "structure": {"cell": {"a": 3.52, "c": 14.105}, "sites": [["Cr", "1a", 0, 0, 0], ["Cr", "2g", 0, 0, 0.2494], ["Co", "1b", 0, 0, 0.5], ["Ni", "1c", 0.5, 0.5, 0], ["Ni", "1d", 0.5, 0.5, 0.5], ["Ni", "2h", 0.5, 0.5, 0.2519], ["Ni", "4i", 0, 0.5, 0.1257], ["Ni", "4i", 0, 0.5, 0.3784]], "relaxed_in": "r²SCAN", "starting_structure": "a calculated one from the Alexandria database"}, "ground_state": {"method": "r²SCAN", "program": "dft", "energy_above_hull_meV_per_atom": 32}, "notes_on_the_results": {"notes": ["By their coarse meshes of k-points, the list's energies can be several meV off.", "The polarisation is averaged over about 0.1 eV, and is negative since it favours the minority spin.", "The magnetic order is undecided, since the lowest states are too close to rank with confidence. One of them has a net moment of 2.3 μB per formula unit, and the values are for another.", "This is the lowest state found from 15 collinear starts. The list's distances and energies, per magnetic atom, are from rougher runs with fewer k-points, on the structure relaxed from parallel spins. With the two compared states relaxed and with the full k-points, the best other state lies 2.7 meV per magnetic atom higher. The list leaves out further states, from +42 up. The atoms that count as magnetic here are all of the Cr, all of the Co and 5/12 of the Ni."]}}